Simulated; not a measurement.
{"formula": "SrCa3Ni2", "space_group": "C2/m", "property": "magnetic moments under pressure", "method": {"name": "r²SCAN+rVV10, from cells of slightly less and more volume with the shape and atoms relaxed, at 0 K", "program": "dft", "known_error": "In our tests of r²SCAN on three strongly magnetic metals, the net moment's fall with pressure was within 12% of the measured one in two of them, but three times too small in YFe₂, and in 29 crystals whose d ln m/d ln V was 1 or more, another meta-GGA found no magnetic order in half, and typically differed by a factor of two in the rest."}, "notes": ["Its molecules, chains or layers are only weakly bound to one another, so the modulus, and any slope per GPa, is rough."], "caution": "The crystal's structure or ground state is in some doubt; see the notes after the results.", "structure": {"cell": {"a": 17.418, "b": 4.043, "c": 12.315, "beta": 122.66}, "sites": [["Sr", "4i", 0.1566, 0, 0.2451], ["Ca", "4i", 0.1608, 0, 0.7565], ["Ca", "4i", 0.4087, 0, 0.5504], ["Ca", "4i", 0.4089, 0, 0.0622], ["Ni", "4i", 0.2378, 0, 0.0337], ["Ni", "4i", 0.2378, 0, 0.533]], "relaxed_in": "r²SCAN+rVV10", "starting_structure": "a calculated one from the Alexandria database"}, "values": {"log_moment_slope_with_log_volume": 2.0, "hydrostatic_bulk_modulus_GPa": 20.8}, "ground_state": {"method": "r²SCAN+rVV10", "program": "dft", "energy_above_hull_meV_per_atom": 38, "magnetic_order": "antiferromagnetic"}, "notes_on_the_results": {"notes": ["With 2% less and more volume (steps of 0.02 in ln V), and the shape and atoms relaxed, in the same magnetic order, the pressure changes by +0.44 and −0.40 GPa, which is a bulk modulus of 20.8 GPa. Each 1% of volume changes a by 0.40%, b by 0.20% and c by 0.53%, and the angles too.", "The integral of the spin density's size, which is 0.25 μB per atom, changes by −4.53% when squeezed and by +3.48% when stretched, so d ln m/d ln V is 2.00.", "The remaining notes are on the crystal's structure and ground state.", "DFT often gives a metal weak moments that the real one lacks, so this one's may not be real."]}, "run_times": {"this_property": ["r²SCAN+rVV10 relaxation in a fixed cell, 7 runs (24 atoms, 120 k-points, spin-polarised): from 4.8 min to 9.1 min (both of those: 5 steps) on 16 vCPUs, summing to 46 min."]}}